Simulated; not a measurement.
{"material": "amorphous SiO₂", "defect": "Te in place of Si", "method": "These results are calculated by density functional theory, in the hybrid HSE06 unless a key names another functional. The film is modelled by 6 periodic cells, with no surface, which were chosen from 12 for a low energy, a wide gap and few dangling bonds. First the learned potential PET-MAD-S 1.6 quenched them from the melt at about 80 K/ps, with springs to keep hot anions from pairing. r²SCAN then aged each by keeping whichever of over 100 local disturbances lowered it, and r²SCAN+rVV10 relaxed it to zero stress. Plain r²SCAN then relaxed its atoms once more. Each site is a random Si atom of a cell. The film only relaxes about the defect, and isn't melted or annealed with it, so an impurity that was there during growth may be bonded otherwise. Our plane-wave PAW DFT code relaxed each charge at fixed volume and spin, first in r²SCAN (500 eV) from distorted starts and from the neighbouring charges' structures, and then in HSE06 (450 eV) from the best of those, at the k-point (¼, ¼, ¼), with Γ too for the band edges. Spin–orbit coupling and zero-point motion are left out. Charged cells have Kumagai and Oba's correction, and vertical levels that of Gake et al., both in our own code, with the film's dielectric constants from perturbation theory in r²SCAN, at Γ in one to three of its cells.", "known_error": "In our tests, mostly on vacancies, H and main-group guests in oxides and nitrides, a site's thermodynamic level in HSE06 moved by 0.05 eV in VASP at the same structures (root mean square), by 0.2 in a cell four times as large, and by 0.2 with 60% more starts, which moved a mean of six sites by 0.1. Most hardly moved, and a few by 1 eV or more. Those starts moved HSE06's vertical levels by 0.4 eV, and formation energies in both HSE06 and r²SCAN by 0.2, apart from two sites in Si₃N₄. Where we compared them, HSE06's gaps of such cells lay from about 1.5 eV under measured ones (SiO₂ and AlN) to about 1 over (Nb₂O₅), so whether a level near an edge is in a real film's gap isn't settled.", "check_against_measurements": "In HSE06, eleven vertical levels in amorphous oxides were 0.9 eV from measured absorption, photoemission and detrapping energies (root mean square), which misses our bar of 0.6, though an absorption also has the attraction that these leave out. The error in a change was 1.2 eV, against 2.1 for predicting none. HSE06's thermodynamic levels in two silicate glasses failed against redox potentials in melts: under 80% of pairs were in order, and changes were worse than predicting none. A melt compensates each charge and these cells don't, and the errors follow the defect's charge, by about 1 eV for each unit.", "warnings": ["Some of these results are doubtful; see the notes after them."], "definitions": "A level is the Fermi level at which two relaxed charges are equal in energy, whatever barrier lies between them. A vertical level keeps the atoms of its first charge, and has no attraction between electron and hole. Each method's edges are its own highest filled and lowest empty levels of the same cell with nothing added. They can be tail states, and they and the film's own traps can lie on the miscoordinated atoms that a fast quench leaves. U is the level at which a charge gains an electron less that at which it loses one. It is given only at sites where every carrier is on or beside the defect, and the spin on the Te changes in both steps with no bond between anions made or broken, so its mean needn't be the difference of the mean levels. A carrier counts as spread if under about half of it lies in a sphere of 15 atoms' volume. So small a cell can't hold a shallow, hydrogen-like state. A state with no unpaired electron is spin-restricted. Each method has its own state of each charge, which is the lowest that it found, except that one with a spread carrier has to be 0.7 eV lower to count, and one with a carrier trapped elsewhere 0.5 eV. Charges that weren't tried can be lower, as the film itself can trap further carriers. A bond is any contact within 0.45 Å of the covalent radii's sum that no third atom bridges at over 80°. Formation energies have the Fermi level at the method's own valence edge, and exchange atoms with trigonal Te and Si. They leave out what the glass itself gained, where undoing the defect shows a gain. If the Te held all the change, its formal valence would be the charge plus 4. An atom's spin or share is that in its Voronoi cell.", "charges_tried": ["+2", "+1", "0", "−1"], "site": "3 of 6", "place_angstrom": [3.12, 3.77, 1.92], "bonds_of_the_Si_that_was_there_in_r2scan": "O at 1.60, O at 1.62, O at 1.62, O at 1.63 Å", "the_host_cells_atoms_by_number_of_bonds_in_r2scan": {"O": {"2": 72}, "Si": {"4": 36}}, "structure_before_relaxing_made_from_the_r2scan_host": {"lattice_angstrom": [[11.573, 0.278, -0.173], [0.278, 11.647, -0.398], [-0.173, -0.398, 12.012]], "positions_angstrom": {"O1": [11.55, 1.8, 0.83], "O2": [6.22, 11.76, 7.34], "O3": [9.06, 4.94, 7.55], "O4": [9.46, 1.67, 4.5], "O5": [2.82, 9.29, 10.07], "O6": [7.83, 0.16, 9.58], "O7": [5.97, 9.45, 3.18], "O8": [5.04, 8.09, 9.3], "O9": [9.36, 8.62, 0.98], "O10": [10.92, 0.62, 6.37], "O11": [7.13, 5.08, 9.16], "O12": [0.29, 8.32, 0.13], "O13": [6.18, 2.17, 6.28], "O14": [11.46, 4.52, 8.47], "O15": [6.84, 6.25, 6.73], "O16": [9.42, 6.23, 2.07], "O17": [9.95, 2.42, 8.13], "O18": [7.97, 3.73, 5.26], "O19": [4.25, 6.67, 6.3], "O20": [4.4, 7.66, 2.12], "O21": [3.64, 11.32, 11.55], "O22": [7.16, 9.54, 8.37], "O23": [1.06, 10.72, 11.32], "O24": [9.03, 8.34, 3.58], "O25": [0.81, 1.28, 8.5], "O26": [10.84, 4.31, 1.14], "O27": [2.21, 3.88, 9.85], "O28": [11.27, 8.5, 5.04], "O29": [9.69, 3.98, 3.41], "O30": [7.28, 8.12, 10.61], "O31": [9.84, 0.25, 11.17], "O32": [7.1, 7.46, 2.0], "O33": [9.38, 9.54, 9.69], "O34": [6.67, 11.41, 4.75], "O35": [1.03, 6.26, 1.43], "O36": [5.77, 2.05, 1.22], "O37": [2.91, 9.65, 0.79], "O38": [0.55, 5.64, 10.83], "O39": [10.62, 11.47, 8.32], "O40": [3.7, 2.53, 2.79], "O41": [3.81, 9.52, 7.5], "O42": [4.88, 0.26, 3.14], "O43": [10.87, 10.9, 0.81], "O44": [11.3, 9.16, 2.58], "O45": [2.97, 0.24, 9.46], "O46": [2.83, 4.79, 7.46], "O47": [3.2, 2.32, 7.94], "O48": [2.83, 7.27, -0.07], "O49": [8.33, 0.5, 6.56], "O50": [5.54, 6.06, 10.92], "O51": [5.14, 8.74, -0.09], "O52": [2.07, 9.24, 5.57], "O53": [10.55, 3.68, 5.95], "O54": [6.18, 2.53, 3.71], "O55": [4.28, 10.4, 4.9], "O56": [2.76, 7.27, 8.41], "O57": [4.34, 1.89, 10.96], "O58": [8.51, 7.28, 8.47], "O59": [1.81, 7.33, 3.75], "O60": [1.57, 6.69, 6.22], "O61": [5.64, 11.17, 9.85], "O62": [9.91, 10.68, 4.3], "O63": [0.06, 3.0, 11.02], "O64": [4.72, 4.18, 9.17], "O65": [2.75, 4.99, 2.92], "O66": [5.87, 7.0, 4.3], "O67": [11.7, 5.56, 3.37], "O68": [1.82, 3.33, 1.11], "O69": [5.49, 4.56, 5.28], "O70": [2.43, 0.01, 6.89], "O71": [6.23, 3.59, 11.29], "O72": [4.28, 4.17, 0.85], "Si73": [10.28, 3.91, 7.55], "Si74": [9.55, 11.15, 9.48], "Si75": [2.54, 10.13, 11.44], "Si76": [1.23, 6.99, 0.02], "Si77": [10.85, 9.31, 1.02], "Si78": [2.36, 0.97, 8.18], "Si79": [3.82, 8.29, 0.74], "Si80": [5.73, 7.65, 10.69], "Si81": [1.28, 7.89, 5.18], "Si82": [9.57, 0.42, 5.51], "Si83": [10.37, 9.19, 3.91], "Si84": [8.11, 8.6, 9.3], "Si85": [7.85, 5.89, 7.96], "Si86": [3.59, 8.6, 8.82], "Si87": [5.63, 6.13, 5.65], "Si88": [6.75, 11.07, 8.69], "Si89": [8.7, 7.67, 2.13], "Si90": [5.91, 4.7, 10.13], "Si91": [0.65, 4.19, 10.08], "Si92": [2.87, 6.34, 7.09], "Si93": [5.47, 10.8, 3.89], "Si94": [10.89, 1.11, 7.92], "Si95": [5.82, 7.87, 2.92], "Si96": [3.24, 10.19, 6.12], "Si97": [6.72, 0.65, 6.44], "Si98": [4.03, 0.35, 10.66], "Si99": [0.32, 3.05, 0.6], "Si100": [9.45, 3.27, 4.8], "Si101": [10.43, 5.05, 2.49], "Si102": [5.29, 3.13, 0.09], "Si103": [1.47, 5.98, 2.95], "Si104": [3.26, 3.78, 8.63], "Si105": [5.14, 1.8, 2.71], "Si106": [6.44, 3.27, 5.12], "Si107": [11.2, 0.36, 0.21], "Te108": [3.12, 3.77, 1.92]}}, "gap_in_hse06_ev": 7.48, "gap_in_r2scan_ev": 6.37, "levels": [{"charges": "+2/+1", "above_valence_edge_in_hse06_ev": 0.5, "below_conduction_edge_in_hse06_ev": 6.97, "above_valence_edge_in_r2scan_ev": -0.41}, {"charges": "+1/0", "above_valence_edge_in_hse06_ev": 1.4, "below_conduction_edge_in_hse06_ev": 6.07, "above_valence_edge_in_r2scan_ev": 0.61}, {"charges": "0/−1", "above_valence_edge_in_hse06_ev": 6.11, "below_conduction_edge_in_hse06_ev": 1.37, "above_valence_edge_in_r2scan_ev": 5.14}], "vertical_levels": [{"from_charge": "+2", "to_charge": "+1", "above_valence_edge_in_hse06_ev": 2.5, "below_conduction_edge_in_hse06_ev": 4.98}, {"from_charge": "+1", "to_charge": "+2", "above_valence_edge_in_hse06_ev": -1.16, "below_conduction_edge_in_hse06_ev": 8.63, "notes_on_hse06": ["Here it lies within the valence band."]}, {"from_charge": "+1", "to_charge": "0", "above_valence_edge_in_hse06_ev": 2.89, "below_conduction_edge_in_hse06_ev": 4.59}, {"from_charge": "0", "to_charge": "+1", "above_valence_edge_in_hse06_ev": 0.19, "below_conduction_edge_in_hse06_ev": 7.29}, {"from_charge": "0", "to_charge": "−1", "above_valence_edge_in_hse06_ev": 7.69, "below_conduction_edge_in_hse06_ev": -0.21, "notes_on_hse06": ["Here it lies within the conduction band."]}, {"from_charge": "−1", "to_charge": "0", "above_valence_edge_in_hse06_ev": 4.6, "below_conduction_edge_in_hse06_ev": 2.88}], "u_by_charge_in_hse06_ev": {"+1": 0.9, "0": 4.71}, "states_in_hse06": [{"charge": "+2", "unpaired_electrons": 0, "lowest_of_the_charges_tried_at_fermi_levels": "below 0.50 eV", "formation_energy_in_r2scan_ev": 6.76, "correction_included_in_hse06_ev": 2.0, "bonds_of_the_added_Te": "O at 1.80, O at 1.82, O at 1.84, O at 1.86, O at 2.15 Å", "other_minima": [{"uncorrected_energy_over_this_in_hse06_ev": 1.32, "unpaired_electrons": 2, "carriers": "some trapped elsewhere in the film"}], "unpaired_electrons_tried_in_either_method": [0, 2], "starts": {"HSE06": 2, "r²SCAN": 15}, "largest_force_ev_per_angstrom": 0.012, "relaxed_positions_of_atoms_that_moved_over_0.15_angstrom": {"O1": [11.33, 1.65, 0.91], "O9": [9.47, 8.3, 1.08], "O10": [10.88, 0.47, 6.44], "O12": [0.46, 7.77, 0.69], "O13": [6.35, 2.28, 6.28], "O16": [9.07, 5.89, 2.16], "O18": [8.12, 3.79, 5.06], "O24": [9.02, 8.1, 3.66], "O27": [2.22, 3.68, 9.85], "O28": [11.23, 8.42, 5.18], "O29": [10.11, 3.72, 3.41], "O31": [9.7, 0.05, 11.3], "O34": [6.57, 11.51, 4.79], "O35": [1.86, 5.69, 1.51], "O38": [0.67, 5.35, 11.03], "O39": [10.72, 11.5, 8.48], "O43": [10.99, 10.54, 0.71], "O44": [11.24, 9.16, 2.78], "O48": [2.98, 7.23, -0.12], "O62": [9.73, 10.53, 4.46], "O63": [0.07, 2.77, 11.03], "O65": [2.49, 4.76, 3.59], "O67": [11.48, 5.89, 3.1], "O68": [1.72, 2.91, 1.19], "O69": [5.59, 4.57, 5.11], "O72": [4.27, 4.32, 0.78], "Si76": [1.49, 6.69, 0.12], "Si77": [10.92, 9.03, 1.21], "Si82": [9.52, 0.3, 5.6], "Si83": [10.26, 9.07, 4.06], "Si89": [8.64, 7.46, 2.21], "Si91": [0.67, 3.98, 10.11], "Si99": [0.13, 2.84, 0.59], "Si100": [9.59, 3.15, 4.81], "Si101": [10.32, 4.95, 2.44], "Si103": [1.43, 6.0, 3.13], "Si106": [6.59, 3.3, 5.06], "Si107": [11.13, 0.17, 0.23], "Te108": [2.97, 3.92, 2.0]}}, {"charge": "+1", "unpaired_electrons": 1, "carriers": "on or beside the defect", "lowest_of_the_charges_tried_at_fermi_levels": "above 0.50 eV and below 1.40 eV", "formation_energy_in_r2scan_ev": 6.35, "correction_included_in_hse06_ev": 0.58, "bonds_of_the_added_Te": "O at 1.84, O at 1.85, O at 1.92, O at 1.96 Å", "atoms_with_most_spin": [{"atom": "Te108", "spin": 0.32}, {"atom": "O65", "spin": 0.3, "from_the_added_atom_angstrom": 2.0, "bonds": "Si at 1.66, Te at 1.96 Å"}, {"atom": "O72", "spin": 0.2, "from_the_added_atom_angstrom": 1.9, "bonds": "Si at 1.66, Te at 1.92 Å"}], "unpaired_electrons_tried_in_either_method": [1], "starts": {"HSE06": 1, "r²SCAN": 12}, "largest_force_ev_per_angstrom": 0.027, "relaxed_positions_of_atoms_that_moved_over_0.15_angstrom": {"O9": [9.39, 8.49, 1.05], "O12": [0.35, 8.08, 0.43], "O16": [9.05, 6.01, 1.99], "O24": [9.01, 8.16, 3.62], "O28": [11.2, 8.49, 5.17], "O29": [9.86, 3.84, 3.39], "O35": [1.53, 5.99, 1.53], "O38": [0.59, 5.5, 10.99], "O40": [3.82, 2.6, 2.87], "O44": [11.24, 9.17, 2.72], "O57": [4.52, 1.8, 10.86], "O61": [5.6, 11.02, 9.8], "O62": [9.74, 10.59, 4.4], "O65": [2.16, 4.71, 3.6], "O67": [11.29, 6.01, 3.24], "O68": [1.84, 3.14, 1.14], "O71": [6.36, 3.56, 11.18], "O72": [4.37, 4.2, 0.53], "Si76": [1.35, 6.85, 0.13], "Si77": [10.86, 9.21, 1.16], "Si83": [10.26, 9.11, 4.01], "Si101": [10.25, 5.05, 2.44], "Si102": [5.43, 3.07, -0.05], "Si103": [1.26, 6.03, 3.14], "Te108": [3.15, 4.1, 2.02]}}, {"charge": "0", "unpaired_electrons": 0, "carriers": "on or beside the defect", "lowest_of_the_charges_tried_at_fermi_levels": "above 1.40 eV and below 6.11 eV", "formation_energy_in_r2scan_ev": 6.96, "bonds_of_the_added_Te": "O at 1.88, O at 1.89, O at 1.98, O at 2.03 Å", "unpaired_electrons_tried_in_either_method": [0, 2], "starts": {"HSE06": 1, "r²SCAN": 18}, "largest_force_ev_per_angstrom": 0.02, "relaxed_positions_of_atoms_that_moved_over_0.15_angstrom": {"O6": [7.74, 0.01, 9.71], "O11": [7.08, 5.04, 9.01], "O12": [0.3, 8.23, 0.31], "O16": [9.09, 6.12, 1.92], "O22": [7.3, 9.43, 8.21], "O32": [7.02, 7.61, 1.98], "O35": [1.26, 6.12, 1.52], "O36": [5.97, 2.05, 1.2], "O40": [3.89, 2.74, 2.76], "O54": [6.33, 2.55, 3.69], "O57": [5.04, 1.48, 10.7], "O61": [5.54, 10.69, 9.64], "O62": [9.77, 10.63, 4.36], "O65": [2.13, 4.7, 3.48], "O67": [11.24, 5.99, 3.34], "O71": [6.46, 3.52, 11.18], "O72": [4.27, 3.77, 0.22], "Si88": [6.77, 10.89, 8.62], "Si98": [4.19, 0.15, 10.54], "Si101": [10.21, 5.11, 2.47], "Si102": [5.56, 2.91, -0.13], "Si103": [1.21, 5.98, 3.15], "Si105": [5.28, 1.89, 2.67], "Te108": [3.27, 4.27, 1.86]}}, {"charge": "−1", "unpaired_electrons": 1, "carriers": "on or beside the defect", "lowest_of_the_charges_tried_at_fermi_levels": "above 6.11 eV", "formation_energy_in_r2scan_ev": 12.1, "correction_included_in_hse06_ev": 0.27, "bonds_of_the_added_Te": "O at 2.00, O at 2.03, O at 2.05, O at 2.07 Å", "atoms_with_most_spin": [{"atom": "Te108", "spin": 0.59}, {"atom": "O40", "spin": 0.1, "from_the_added_atom_angstrom": 2.0, "bonds": "Si at 1.60, Te at 2.00 Å"}, {"atom": "O68", "spin": 0.1, "from_the_added_atom_angstrom": 2.0, "bonds": "Si at 1.57, Te at 2.05 Å"}], "unpaired_electrons_tried_in_either_method": [1], "starts": {"HSE06": 1, "r²SCAN": 27}, "largest_force_ev_per_angstrom": 0.028, "relaxed_positions_of_atoms_that_moved_over_0.15_angstrom": {"O2": [6.33, 11.59, 7.31], "O3": [8.93, 4.66, 7.65], "O6": [7.8, -0.14, 9.66], "O8": [5.0, 7.88, 9.25], "O11": [6.95, 5.1, 9.08], "O14": [11.36, 4.49, 8.59], "O17": [10.03, 2.27, 8.21], "O18": [7.96, 3.58, 5.41], "O21": [3.85, 11.29, 11.47], "O22": [7.35, 9.27, 8.17], "O23": [1.2, 10.81, 11.38], "O25": [0.81, 0.96, 8.65], "O26": [10.82, 4.28, 1.3], "O29": [9.56, 4.13, 3.55], "O30": [7.27, 7.95, 10.5], "O31": [9.95, 0.09, 11.07], "O33": [9.45, 9.32, 9.71], "O36": [6.03, 2.03, 1.25], "O39": [10.53, 11.26, 8.21], "O40": [3.81, 2.59, 2.66], "O45": [3.2, 0.35, 9.45], "O47": [2.97, 2.4, 7.92], "O56": [2.68, 7.39, 8.33], "O57": [5.38, 1.26, 10.7], "O58": [8.65, 7.05, 8.47], "O59": [1.71, 7.47, 3.75], "O61": [5.58, 10.53, 9.58], "O63": [0.02, 3.05, 11.16], "O64": [4.65, 3.99, 9.27], "O65": [2.54, 4.97, 3.39], "O67": [11.49, 5.8, 3.47], "O68": [1.8, 3.25, 1.31], "O71": [6.42, 3.51, 11.23], "O72": [4.14, 3.37, 0.0], "Si73": [10.26, 3.78, 7.64], "Si74": [9.57, 10.94, 9.47], "Si80": [5.72, 7.5, 10.64], "Si84": [8.2, 8.38, 9.24], "Si88": [6.82, 10.74, 8.58], "Si94": [10.9, 0.93, 7.94], "Si98": [4.34, 0.07, 10.52], "Si99": [0.35, 3.07, 0.74], "Si102": [5.6, 2.77, -0.14], "Si103": [1.38, 6.01, 3.11], "Te108": [3.51, 4.32, 1.68]}}], "notes_on_the_results": {"warnings": ["HSE06 often shares a hole between two O in silica, as at five of our six sites of Al there, where spin resonance finds it on one."]}}